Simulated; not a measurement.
{"formula": "Ge2AsTe6", "space_group": "C2/c", "property": "band gap", "method": {"name": "HSE06, without phonons or spin–orbit coupling, but for the values that name the coupling", "program": "dft", "known_error": "In our tests HSE06 closed several narrow gaps, of up to 0.3 eV, and an optical one of 0.75 eV. A zero can also be false where the real crystal has a lower symmetry."}, "notes": ["The calculation keeps the crystal's symmetry, so it could miss a gap that needs orbitals or charges to order, or atoms to pair."], "values": {"band_gap_eV": 0.0, "band_gap_with_spin_orbit_eV": 0.0}, "structure": {"cell": {"a": 13.965, "b": 11.479, "c": 7.166, "beta": 117.08}, "sites": [["Ge", "8f", 0.2152, 0.0804, 0.4698], ["As", "4e", 0, 0.4194, 0.25], ["Te", "8f", 0.0732, 0.089, 0.0262], ["Te", "8f", 0.1303, 0.2791, 0.5737], ["Te", "8f", 0.1516, 0.3964, 0.081]], "relaxed_in": "r²SCAN+rVV10", "starting_structure": "a calculated one from the Alexandria database"}, "ground_state": {"method": "r²SCAN+rVV10", "program": "dft", "energy_above_hull_meV_per_atom": 96, "band_gap_eV": 0.0, "band_gap_with_spin_orbit_eV": 0.0, "magnetic_order": "none"}, "notes_on_the_results": {"notes": ["When HSE06 is made self-consistent with spin–orbit coupling, there is still no gap."]}, "run_times": {"this_property": ["HSE06 single point with band energies (18 atoms, 36 k-points, bands at 9 k-points): 5.9 min on 32 vCPUs (AMD EPYC).", "r²SCAN+SOC single point with band energies (18 atoms, 75 k-points, with a search for the band edges over many further k-points): 3.4 min on 16 vCPUs (AMD EPYC).", "HSE06+SOC single point with band energies (18 atoms, 36 k-points, bands at 2 k-points): 3.3 h on 8 vCPUs (AMD EPYC).", "r²SCAN single point (18 atoms, 24 k-points): 24 s on 4 vCPUs (AMD EPYC).", "r²SCAN single point (18 atoms, 180 k-points): 35 s on 16 vCPUs (AMD EPYC).", "r²SCAN single point with band energies (18 atoms, 96 k-points, bands at 162 k-points): 41 s on 16 vCPUs (AMD EPYC).", "Together these used 31 vCPU-hours."]}}